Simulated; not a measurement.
{"formula": "Sc4RhPt2Zn", "space_group": "R-3m", "property": "plasma frequency and Fermi velocity", "method": {"name": "r²SCAN", "program": "The DFT code and BoltzTraP2 26.3.1", "known_error": "In our tests on 28 metals, its plasma frequencies missed the measured ones by 13% in the median and were mostly too high, most of all in the magnets Fe and FeSn, at 1.7 and 2.6 times the measured."}, "notes": ["BoltzTraP2 interpolated the bands from 396 irreducible k-points. The sums over the Fermi surface are at 300 K, without spin–orbit coupling. The plasma frequency is Drude's, unscreened. All electrons are taken to have one mean free path λ, which isn't calculated. Correlations that make electrons heavier are left out."], "structure": {"cell": {"a": 4.623, "c": 22.758}, "sites": [["Sc", "6c", 0, 0, 0.1227], ["Sc", "6c", 0, 0, 0.3731], ["Rh", "3a", 0, 0, 0], ["Pt", "6c", 0, 0, 0.2499], ["Zn", "3b", 0, 0, 0.5]], "relaxed_in": "r²SCAN", "starting_structure": "a calculated one from the Alexandria database"}, "values": {"plasma_frequency_eV": 4.69, "rms_fermi_velocity_1e5_m_per_s": 5.64, "resistivity_times_mean_free_path_1e-16_ohm_m2": 13.5, "lowest_plasma_frequency_eV": 4.47, "highest_plasma_frequency_eV": 4.8, "resistivity_times_mean_free_path_along_best_axis_1e-16_ohm_m2": 13.0, "resistivity_times_mean_free_path_along_worst_axis_1e-16_ohm_m2": 14.4}, "ground_state": {"method": "r²SCAN", "program": "dft", "energy_above_hull_meV_per_atom": 9, "magnetic_order": "none"}, "notes_on_the_results": {"notes": ["The plasma frequency is 4.80 eV in the ab plane and 4.47 along c, with a root mean square of 4.69. On their own k-mesh, these sums have 0.46 states per eV and atom at the Fermi level.", "The resistivity times λ is 13.0 × 10⁻¹⁶ Ω m² in the ab plane and 14.4 along c, with a harmonic mean of 13.5."]}, "run_times": {"this_property": ["r²SCAN single point with band energies, 2 runs (8 atoms, 392 k-points): 15 s (bands at 58 k-points) and 22 s (bands at 144 k-points) on 4 vCPUs (AMD EPYC).", "r²SCAN single point with band energies, 3 runs (8 atoms, 392 k-points): from 10 s (bands at 396 k-points) to 14 s (bands at 320 k-points) on 16 vCPUs (AMD EPYC), summing to 36 s.", "BoltzTraP2, band interpolation and Boltzmann transport, 3 runs (8 atoms): from 7 s (5 bands, 144 irreducible k-points) to 9 s (6 bands, 396 irreducible k-points) on 4 vCPUs (AMD EPYC), summing to 25 s.", "Together these used 14 vCPU-minutes."]}}